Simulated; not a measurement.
{"formula": "Ge2TeSe", "space_group": "Pm", "property": "point defect", "of": {"defect": "N on Se's site"}, "method": {"name": "r²SCAN+rVV10 supercell at one k-point, searched from several starting structures in PBEsol, corrected for its size, and set against HSE06's band edges", "program": "VASP 6.6.1, with our DFT code for the band edges and the permittivity, and pydefect 0.10.1 for the correction", "known_error": "Twenty-four acceptors' levels were 0.26 eV from measured ones on average, and mostly too deep; formation energies were 0.5 eV off for Schottky and Frenkel pairs, nearly all in halides, and a like calculation of neutral oxygen vacancies was 0.8 eV off; those tests had no host whose gap r²SCAN closes."}, "notes": ["Charges from +1 to −1 were calculated, in a supercell of 48 atoms whose images lie 11.1 Å apart. There, at one mean-value k-point, away from Γ, VASP relaxed six defect structures with PBEsol, and then, with r²SCAN+rVV10, the best at each charge that the defect held. A relaxation stops, often at its first step in the second functional, once it is predicted to gain under 4 meV more in the first or 8 meV in the second, and that gain is counted. One that runs out of steps may have up to 50 meV left. The size correction (after Kumagai and Oba) uses a static permittivity of 37 to 99 by axis, from our DFT code's perturbation theory with r²SCAN. That functional gives this crystal next to no gap, so the permittivity is a rough one, from a coarse k-mesh that avoids the points of high symmetry."], "caution": "Some of these results are doubtful; see the notes after them.", "values": {"host_band_gap_eV": 0.2, "stable_charges": [0, -1], "transition_levels": [{"charges": "0/-1", "above_valence_band_eV": 0.0, "below_conduction_band_eV": 0.2, "kind": "shallow acceptor"}], "formation_energy_with_fermi_level_at_valence_band_top_eV": {"0": 1.86, "-1": 1.86}, "formation_energy_with_fermi_level_in_mid_gap_eV": 1.76, "growth_for_these_energies": {"favours_the_defect": "most", "chemical_potentials_from_elements_at_0_K_eV": {"N": -1.03, "Se": -0.48}, "in_equilibrium_with": ["the phases into which the crystal would decompose, in its place", "elemental Ge", "N₂ gas at 1000 K and 1 bar", "solid GeTe from Alexandria"]}}, "structure": {"cell": {"a": 4.276, "b": 4.045, "c": 5.91, "beta": 94.32}, "sites": [["Ge", "1a", 0, 0, 0], ["Ge", "1b", 0.4645, 0.5, 0.4688], ["Te", "1a", 0.9223, 0, 0.5162], ["Se", "1b", 0.3965, 0.5, 0.03]], "relaxed_in": "r²SCAN+rVV10", "starting_structure": "an ordered model of a disordered alloy, made by putting other elements into a structure from the Materials Project or the Crystallography Open Database and relaxing it with the learned potential PET-OMat"}, "ground_state": {"method": "r²SCAN+rVV10", "program": "our DFT code", "energy_above_hull_meV_per_atom": 58, "magnetic_order": "none"}, "notes_on_the_results": {"notes": ["Aligned by the mean electrostatic potential, HSE06's valence-band top lies 0.05 eV below r²SCAN+rVV10's, and its conduction-band bottom 0.13 eV above r²SCAN+rVV10's, whose gap is 0.03 eV with the supercell's settings. Since its bands meet or nearly do, r²SCAN+rVV10's edges needn't be the same states as HSE06's, so whatever rests on them is rough. Spin–orbit coupling is left out, and may narrow that gap by up to a few tenths of an eV. Unless it is said below, a deep level stays put while those edges move, so its depth changes by that edge's shift.", "The level (0/−1) is shallow: no deeper state of its hole was found by a search that began in PBEsol, and a hydrogen-like model with a calculated band mass of 0.11 free-electron masses binds it by under 0.01 eV.", "At a charge of −1, it has 3 Ge at 1.91 to 1.95 Å, where Se had 3 Ge at 2.59 to 2.64 Å, and lies 0.8 Å off the site.", "These energies put the crystal 58 meV per atom above its competing phases of other formulas, so it is taken as level with them, which narrows the chemical potentials' range or fixes them.", "N₂ is taken as no richer than at 1000 K and 1 bar, and all else is at 0 K. No growth is in equilibrium with so unstable a crystal. Its own atoms' chemical potentials are on average 0.06 eV higher than those that are used, and one element's may be several times that, which would shift the formation energies, but not the levels.", "With so narrow a gap in r²SCAN the bands are far from parabolic, so the band mass is rough, and so is a shallow level's depth. Only the nearest neighbours are listed, so longer bonds may be left out.", "The remaining notes are on the crystal's structure and ground state.", "The ground state's bands, in r²SCAN+rVV10, touch or overlap only slightly, and that functional can close a real gap."]}, "run_times": {"this_property": ["Our DFT code, r²SCAN single point, 2 runs (4 atoms): 5 s (90 k-points) and 8 s (350 k-points) on 4 vCPUs (AMD EPYC).", "Our DFT code, r²SCAN single point with band energies, 6 runs (4 atoms): from 6 s (216 k-points, bands at 20 k-points) to 15 s (216 k-points, bands at 339 k-points) on 4 vCPUs (AMD EPYC), summing to 53 s.", "Our DFT code, r²SCAN single point with band energies (4 atoms, 216 k-points, bands at 2,024 k-points): 24 s on 16 vCPUs (AMD EPYC).", "Our DFT code, HSE06 single point with band energies, 4 runs (4 atoms, 168 k-points): from 54 s (bands at 3 k-points) to 3.1 min (bands at 9 k-points) on 16 vCPUs, summing to 6.4 min.", "Our DFT code, r²SCAN DFPT permittivity and Born charges with their ground state (4 atoms, 72 k-points): 79 s on 4 vCPUs (AMD EPYC).", "Our DFT code, r²SCAN DFPT Γ-point phonons with their ground state (4 atoms, 72 k-points): 3.1 min on 4 vCPUs (AMD EPYC).", "pydefect, finite-size charge corrections, 5 runs: 2 to 3 s each on 4 vCPUs, summing to 13 s.", "Its runs, timed or not, include those on the perfect crystal, and any on an element, but not those behind its hull of competing phases."]}}